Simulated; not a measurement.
{"formula": "La3O2F5", "space_group": "Pnma", "property": "band gap", "method": {"name": "HSE06, without phonons or spin–orbit coupling, but for the values that name the coupling", "program": "dft"}, "structure": {"cell": {"a": 5.9, "b": 17.924, "c": 5.836}, "sites": [["La", "4c", 0.2454, 0.25, 0.0372], ["La", "8d", 0.2081, 0.5951, 0.9685], ["O", "8d", 0.0128, 0.1664, 0.2843], ["F", "4c", 0.3431, 0.25, 0.6196], ["F", "8d", 0.0619, 0.0086, 0.2384], ["F", "8d", 0.1495, 0.1279, 0.8373]], "relaxed_in": "r²SCAN", "starting_structure": "a guess, made by putting other elements into another crystal's structure, and relaxing or resizing it with learned potentials"}, "values": {"band_gap_eV": 7.02, "gap_type": "direct", "valence_top_at": "Γ", "conduction_bottom_at": "Γ", "least_direct_gap_eV": 7.02, "band_gap_with_spin_orbit_eV": 6.98}, "ground_state": {"method": "r²SCAN", "program": "dft", "energy_above_hull_meV_per_atom": 18, "band_gap_eV": 5.62, "magnetic_order": "none"}, "notes_on_the_results": {"notes": ["The gap with spin–orbit coupling is HSE06's, less the 0.04 eV that the coupling takes from the gap in r²SCAN on this structure."], "on_the_method": {"known_error": "In our tests on 19 crystals other than halides to which it gave over 6 eV, HSE06 missed the measured gap, mostly an edge of absorption, by 0.65 eV on average, and was usually too narrow."}}, "run_times": {"this_property": ["HSE06 single point with band energies (40 atoms, 12 k-points, bands at 8 k-points): 67 s on 16 vCPUs (Intel Xeon).", "r²SCAN+SOC single point with band energies (40 atoms, 18 k-points, with a search for the band edges over many further k-points): 88 s on 16 vCPUs (AMD EPYC).", "Together these used 41 vCPU-minutes.", "Of these, the runs added for a study of the band edges with spin–orbit coupling (methods run: r²SCAN+SOC) used 23 vCPU-minutes.", "A calculation may also rest on runs that weren't added for it."]}}